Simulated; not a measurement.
{"formula": "Tb2AlGe3", "space_group": "Pnma", "property": "Bader charges", "method": {"name": "r²SCAN, with Bader's analysis of the density", "program": "our DFT code", "known_error": "In our tests on ten compounds of lanthanides with 4f in the core, our DFT code's charge on the lanthanide was 0.03 to 0.08 e higher than VASP's, and no other element's differed by more."}, "notes": ["Sites are numbered by element in the order of the structure's list, and are given only where an element's atoms differ by 0.05 e or more.", "A Bader charge is not an oxidation state: in a salt it's usually smaller, and in an alloy it also counts how the atoms share the space.", "Our own script averages the atoms' charges, and gives any maximum of the density on a bond between two like atoms of a non-metal or metalloid to those atoms.", "Electrons between the atoms, as in an electride, count as an atom's unless the density has a maximum there.", "The remaining notes are on the crystal's structure and ground state.", "Tb is calculated as trivalent, with its 4f electrons held in the core, so their moment and levels are left out. Its PAW file is pslibrary's, regenerated with an added f projector that was set by agreement with VASP."], "values": {"mean_charges_e": {"Tb": 1.5, "Al": 1.51, "Ge": -1.5}, "charges_of_unlike_sites_e": {"Ge1": -0.96, "Ge2": -1.45, "Ge3": -2.1}, "mean_basin_volumes_Å3": {"Tb": 17.8, "Al": 9.9, "Ge": 27.1}}, "structure": {"cell": {"a": 6.791, "b": 4.216, "c": 17.714}, "sites": [["Tb", "4c", 0.1763, 0.25, 0.2032], ["Tb", "4c", 0.168, 0.25, 0.4138], ["Al", "4c", 0.4488, 0.25, 0.5624], ["Ge", "4c", 0.025, 0.25, 0.6774], ["Ge", "4c", 0.1371, 0.25, 0.8133], ["Ge", "4c", 0.2475, 0.25, 0.0336]], "relaxed_in": "r²SCAN", "starting_structure": "a calculated one from the Materials Project"}, "ground_state": {"method": "r²SCAN", "program": "our DFT code", "energy_above_hull_meV_per_atom": 3, "magnetic_order_without_4f_moments": "none"}, "run_times": {"this_property": ["Our DFT code, r²SCAN single point with Bader charges (24 atoms, 180 k-points): 35 s on 16 vCPUs (AMD EPYC)."]}}